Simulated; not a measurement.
{"formula": "ZnAl10O16", "space_group": "R3m", "property": "point defect", "of": {"defect": "interstitial Al"}, "method": {"name": "DD-RSH-CAM supercell at one k-point, with the atoms held where r²SCAN left them after a search in PBEsol, and corrected for its size", "program": "VASP 6.6.1, with our DFT code for the band gap and the permittivities, and pydefect 0.10.1 for the correction"}, "notes": ["Charges from +3 to +1 were calculated, in a supercell of 81 atoms whose images lie 9.6 Å apart. There, at one mean-value k-point, away from Γ, VASP relaxed six defect structures with PBEsol, and then, with r²SCAN, the best at each charge that the defect held. A relaxation stops, often at its first step in the second functional, once it is predicted to gain under 4 meV more in the first or 8 meV in the second, and that gain is counted. One that runs out of steps may have up to 50 meV left. The size correction (after Kumagai and Oba) uses a static permittivity of 8.4 to 8.6 by axis.", "But for a few atoms, the crystal's cell is nearly 2 copies of a smaller one. The smaller cell's bands and phonon branches are folded into this one's zone, so a gap may be direct, or a state or mode lie at Γ, only by that folding.", "Only its likeliest places were calculated, so a lower one may have been missed.", "The remaining notes are on the crystal's structure and ground state.", "The gap in r²SCAN is typically 20 to 30% too narrow, by our tests."], "caution": "Some of these results are doubtful; see the notes after them.", "structure": {"cell": {"a": 5.656, "c": 27.116}, "sites": [["Zn", "3a", 0, 0, 0.0002], ["Al", "3a", 0, 0, 0.1185], ["Al", "3a", 0, 0, 0.3118], ["Al", "3a", 0, 0, 0.5001], ["Al", "3a", 0, 0, 0.6213], ["Al", "9b", 0.1615, 0.8385, 0.8895], ["Al", "9b", 0.1686, 0.8314, 0.3968], ["O", "3a", 0, 0, 0.1874], ["O", "3a", 0, 0, 0.4344], ["O", "3a", 0, 0, 0.6878], ["O", "3a", 0, 0, 0.9273], ["O", "9b", 0.1542, 0.8458, 0.2676], ["O", "9b", 0.165, 0.835, 0.7629], ["O", "9b", 0.166, 0.834, 0.5237], ["O", "9b", 0.1875, 0.8125, 0.0217]], "relaxed_in": "r²SCAN", "starting_structure": "a calculated one from the Materials Project"}, "values": {"stable_charges": null, "transition_levels": null}, "ground_state": {"method": "r²SCAN", "program": "our DFT code", "energy_above_hull_meV_per_atom": 29, "magnetic_order": "none"}, "notes_on_the_results": {"notes": ["VASP then ran DD-RSH-CAM on two of the defect's structures and on the perfect cell, with the atoms held. Those are the states that were stable in r²SCAN or might become so, and the hybrid hasn't tested any other charge. The valence-band top is the perfect cell's highest level, moved by r²SCAN's step from its k-point to the true top, and the gap of 8.5 eV is DD-RSH-CAM's by our DFT code. DD-RSH-CAM's share of exact exchange falls from 100% at short range to 33% at long range, which is the inverse of the crystal's electronic permittivity, and is half way between at 0.3 Å.", "Its levels in DD-RSH-CAM aren't settled, since at a charge of +2 a carrier has a wide orbital, which in so small a cell gains up to 0.6 eV too much by exchange with itself.", "Counting from the valence-band top, the study from r²SCAN's energies, in HSE06's gap of 6.4 eV, has (+3/+2) not settled; (+2/+1) not settled; (+1/0) not settled. Not all of that study's levels are settled.", "These further numbers aren't settled. By DD-RSH-CAM's own states, at +3 and +2, (+3/+2) lies 0.92 eV below the conduction-band bottom. The energy of so spread an electron depends on the cell. At its one k-point, the perfect crystal's lowest empty level lies 0.78 eV above the conduction-band bottom, and the electron gains up to 0.64 eV by exchange with itself."], "on_the_method": {"known_error": "This sort of defect wasn't checked systematically, but donors' levels deeper than 0.1 eV were 0.4 eV from measured ones on average, and anion vacancies' 0.2 eV."}}, "run_times": {"this_property": ["Our DFT code, r²SCAN DFPT permittivity and Born charges with their ground state (27 atoms, 32 k-points, further k-points of its own for the field's response): 16 s on 16 vCPUs (AMD EPYC).", "Our DFT code, RPA@r²SCAN dielectric matrix at one q-point with its ground state (27 atoms, 4 k-points, 1,045 empty bands, 150 eV screening cutoff): 22 s on 16 vCPUs (AMD EPYC).", "Our DFT code, DD-RSH-CAM single point (27 atoms, 25 k-points): 37 s on 16 vCPUs (AMD EPYC).", "Our DFT code, DD-RSH-CAM's screened stand-in single point with band energies (27 atoms, 25 k-points, bands at 1 k-point): 44 s on 16 vCPUs (AMD EPYC).", "Our DFT code, r²SCAN single point (27 atoms, 32 k-points): 10 s on 4 vCPUs (Intel Xeon Platinum 8488C).", "Our DFT code, HSE06 single point with band energies (27 atoms, 25 k-points, bands at 1 k-point): 41 s on 16 vCPUs (AMD EPYC).", "Our DFT code, r²SCAN single point with band energies (27 atoms, 108 k-points, bands at 4 k-points): 18 s on 4 vCPUs (AMD EPYC).", "Our DFT code, r²SCAN DFPT Γ-point phonons, permittivity and Born charges with their ground state (27 atoms, 32 k-points, further k-points of its own for the field's response): 43 s on 16 vCPUs (AMD EPYC).", "pydefect, finite-size charge corrections, 9 runs: 2 to 3 s each on 4 vCPUs (AMD EPYC), summing to 19 s.", "Its runs, timed or not, include those on the perfect crystal, and the semilocal search for the defect's structures."]}}